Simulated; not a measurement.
{"formula": "SnWO4", "space_group": "P2_1/c", "property": "Seebeck coefficient against doping and temperature", "of": {"carriers": "holes"}, "method": {"name": "Boltzmann equation at a constant relaxation time, on r²SCAN's bands with spin–orbit coupling", "program": "The DFT code and BoltzTraP2 26.3.1", "known_error": "In our only tests with gaps over 1 eV in r²SCAN, on three oxides and TiCoSb, whose gaps reach 2.2 eV, it fell short of all 14 measured coefficients, typically by a third. Our checks add no k-points between the lines that a note describes, so a value can occasionally be off by several times what they show, above all where many bands cross near an edge, as in a supercell."}, "notes": ["Each mass is that of one parabolic band with as many holes and the same conductivity or Seebeck coefficient.", "The values without an axis are for grains of all orientations side by side. In so low a symmetry the axes are the conductivity's principal ones, which are found anew at each doping and temperature.", "While one sign of carrier conducts, the coefficient depends on how the relaxation time changes with energy, and not on its length. The second set of values has scattering in proportion to the density of states, which in doped crystals missed measurements by more, nearly always falling short, and sometimes had the wrong sign.", "The highest power factor is sought among the dopings of 10¹⁷ to 10²¹ per cm³ that give the coefficient the carriers' own sign, and leave the Fermi level within 0.5 eV of the gap.", "Doping only moves the Fermi level in the static crystal's bands, which is crude at 10²¹ per cm³. Phonon drag and polarons are left out, and whether the crystal can be so doped or so heated isn't calculated.", "The remaining notes are on the crystal's structure and ground state.", "The gap in r²SCAN is typically 20 to 30% too narrow, by our tests."], "values": {"net_doping_per_cm3": [1e+18, 1e+19, 1e+20, 1e+21], "seebeck_coefficient_microvolt_per_K": {"300 K": [656, 457, 260, 82], "600 K": [722, 523, 326, 133], "900 K": [756, 557, 359, 162]}, "seebeck_coefficient_with_scattering_by_density_of_states_microvolt_per_K": {"300 K": [627, 429, 233, 66], "600 K": [701, 503, 305, 120], "900 K": [738, 539, 341, 146]}, "seebeck_coefficient_by_axis_microvolt_per_K": {"best conducting": {"300 K": [649, 451, 254, 83], "600 K": [721, 523, 326, 139], "900 K": [759, 560, 362, 167]}, "second": {"300 K": [null, null, null, null], "600 K": [null, null, null, null], "900 K": [null, null, null, null]}, "third": {"300 K": [null, null, null, null], "600 K": [null, null, null, null], "900 K": [null, null, null, null]}}, "conductivity_over_relaxation_time_1e18_per_ohm_m_s": {"300 K": [null, null, null, null], "600 K": [null, null, null, null], "900 K": [null, null, null, null]}, "conductivity_over_relaxation_time_by_axis_1e18_per_ohm_m_s": {"best conducting": {"300 K": [0.032, 0.32, 3.1, 25], "600 K": [0.025, 0.25, 2.5, 23], "900 K": [0.022, 0.22, 2.2, 20]}, "second": {"300 K": [null, null, null, null], "600 K": [null, null, null, null], "900 K": [null, null, null, null]}, "third": {"300 K": [null, null, null, null], "600 K": [null, null, null, null], "900 K": [null, null, null, null]}}, "fermi_level_below_the_valence_band_top_eV": {"300 K": [-0.14, -0.08, -0.02, 0.08], "600 K": [-0.33, -0.21, -0.09, 0.06], "900 K": [-0.53, -0.36, -0.17, 0.03]}, "conductivity_mass_in_electron_masses": {"300 K": [null, null, null, null], "600 K": [null, null, null, null], "900 K": [null, null, null, null]}, "seebeck_mass_in_electron_masses": {"300 K": [3.5, 3.5, 3.4, 2.8], "600 K": [2.9, 2.9, 2.9, 2.6], "900 K": [2.5, 2.5, 2.5, 2.3]}, "highest_power_factor_over_relaxation_time_1e10_W_per_m_K2_s": {"300 K": null, "600 K": null, "900 K": null}, "doping_at_that_power_factor_per_cm3": {"300 K": null, "600 K": null, "900 K": null}, "seebeck_coefficient_at_that_power_factor_microvolt_per_K": {"300 K": null, "600 K": null, "900 K": null}, "gap_of_these_bands_eV": 2.42}, "structure": {"cell": {"a": 5.467, "b": 4.932, "c": 13.456, "beta": 104.78}, "sites": [["Sn", "4e", 0.1793, 0.2396, 0.1568], ["W", "4e", 0.3775, 0.2427, 0.9253], ["O", "4e", 0.0769, 0.1072, 0.371], ["O", "4e", 0.2753, 0.5471, 0.4927], ["O", "4e", 0.4032, 0.0558, 0.5701], ["O", "4e", 0.4225, 0.0958, 0.8082]], "relaxed_in": "r²SCAN", "starting_structure": "a guess, made by putting other elements into another crystal's structure, and relaxing or resizing it with learned potentials"}, "ground_state": {"method": "r²SCAN", "program": "dft", "energy_above_hull_meV_per_atom": 26, "magnetic_order": "none"}, "notes_on_the_results": {"notes": ["The bands have a gap of 2.42 eV, against a gap of 2.46 eV without spin–orbit coupling.", "The sums count the calculated bands' states within 1.2 eV of the band edges, with BoltzTraP2's limit on the Fermi function's argument (fd._FD_XMAX) set to 60. For the second set, our script finds the mean squared velocity at each energy in bins of 0.005 meV, on up to eight randomly shifted k-meshes.", "BoltzTraP2 interpolated the bands from 2,124 k-points that symmetry leaves distinct, and misses further points near the edges by about 1 meV. The crystal's lattice planes lie up to 13.0 Å apart, so each k-point near a band edge was put on a line of 16 across the zone, at right angles to those planes. As a check, the sums were repeated with lines of half as many, and with a Fourier series that is smoother from one line to the next, each time with other random shifts. That changes the given tables of Seebeck coefficients and conductivities by 5% or less, with a coefficient's size taken as at least 86 μV/K and at most 500. Any that it changes by over 5%, or doesn't give, is null, as is an axis's coefficient wherever its conductivity is. So is any mass or power factor that rests on one, or itself changes by over 10%, or whose best doping isn't settled.", "The remaining notes are on the crystal's structure and ground state.", "Another structure of this formula, a measured one (COD 9007595) in space group Pnna, lies 24 meV per atom below the crystal."]}, "run_times": {"this_property": ["r²SCAN+SOC single point with band energies, 3 runs (24 atoms, 32 k-points): from 31 s (bands at 39 k-points) to 59 s (bands at 147 k-points) on 16 vCPUs (AMD EPYC), summing to 2.4 min.", "r²SCAN+SOC single point with band energies, 11 runs (24 atoms, 32 k-points): from 85 s (bands at 172 k-points) to 5.1 min (bands at 173 k-points) on 16 vCPUs (Intel Xeon), summing to 42 min.", "BoltzTraP2, band interpolation and Boltzmann transport, 3 runs (24 atoms, 14 bands): from 15 s (1,068 irreducible k-points) to 38 s (2,124 irreducible k-points) on 4 vCPUs (AMD EPYC), summing to 86 s.", "Together these used 12 vCPU-hours."]}}